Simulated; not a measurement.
{"formula": "MoO3", "space_group": "Pna2_1", "property": "orbital make-up of the electronic states", "method": {"name": "r²SCAN, with Löwdin's projections of the states", "program": "our DFT code", "known_error": "In our tests on 61 crystals, our DFT code and VASP agreed within 0.05 eV on a centre and 1 point on a share nine times in ten, but another choice of orbitals often changes a share by 10 to 60% of itself, and typically moves a centre by 0.1 eV, or by 0.3 for an early metal's d and 0.7 for a metal's p."}, "notes": ["Our DFT code projects the states on free atoms' orbitals, made orthogonal by Löwdin's method, and our own script averages over energy, so counts and shares are approximate.", "A shell's centre is the mean energy of the middle 80% of its filled states, over all its element's atoms, and its marks are the means around their 10% and 90% points. Its count includes its share of the bonds, so a formally empty shell has one too.", "What a shell has below the lowest energy that is counted, as in the 2s bands of N, O and F, is left out, so its count can be short.", "Energies are from the valence-band top, and states are counted down to −12 eV. A shell may have gaps between its marks, so its centre is a mean and needn't be a level. Weight in a distant band can pull a mark far out, and the centre too.", "The shares of the highest filled and the lowest empty state are means over any states that are degenerate with them. Those within 0.3 eV can differ, since a flatter band nearby can outweigh that state.", "The rest of the states lies in shells that aren't named, such as most elements' outer s, or in no orbital, as between the atoms. Most metals' empty p shells aren't projected on, so their neighbours' counts and shares take in part of that weight.", "The remaining notes are on the crystal's structure and ground state.", "The gap in r²SCAN is typically 20 to 30% too narrow, by our tests."], "structure": {"cell": {"a": 5.587, "b": 5.423, "c": 7.164}, "sites": [["Mo", "4a", 0.0834, 0.006, 0], ["O", "4a", 0.0083, 0.9309, 0.2479], ["O", "4a", 0.1987, 0.2867, 0.4594], ["O", "4a", 0.2512, 0.7711, 0.5362]], "relaxed_in": "r²SCAN", "starting_structure": "a calculated one from the Alexandria database"}, "values": {"filled_shells": {"Mo 4d": {"electrons_per_atom": 3.3, "centre_eV": -4.11, "lower_mark_eV": -5.7, "upper_mark_eV": -2.4}, "O 2p": {"electrons_per_atom": 4.7, "centre_eV": -2.44, "lower_mark_eV": -5.1, "upper_mark_eV": -0.5}}, "shares_within_0.3_eV_of_the_valence_band_top_percent": {"O 2p": 98, "Mo 4d": 1, "the rest": 1}, "shares_within_0.3_eV_of_the_conduction_band_bottom_percent": {"Mo 4d": 73, "O 2p": 23, "the rest": 3}, "shares_of_the_highest_filled_state_percent": {"O 2p": 99, "the rest": 1}, "shares_of_the_lowest_empty_state_percent": {"Mo 4d": 77, "O 2p": 20, "the rest": 3}}, "ground_state": {"method": "r²SCAN", "program": "our DFT code", "energy_above_hull_meV_per_atom": 0, "magnetic_order": "none"}, "run_times": {"this_property": ["Our DFT code, r²SCAN single point with density of states (16 atoms, 100 k-points, 800-point k-mesh for the density of states): 34 s on 16 vCPUs (AMD EPYC)."]}}